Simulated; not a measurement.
{"formula": "Fe7C3", "space_group": "Pnma", "property": "relaxed structure and ground state", "method": {"name": "rev-vdW-DF2", "program": "VASP 6.6.1", "in_general": "The crystal is relaxed with density functional theory in VASP, a plane-wave PAW code, using rev-vdW-DF2, a nonlocal van der Waals functional, with spin. DFT starts from a learned potential's guess (PET-MAD or PET-OMat) where that lies near the starting structure, and from the starting structure too where the guess goes far. A few collinear magnetic orders are tried wherever a moment survives, and the relaxation keeps the starting symmetry unless such an order lowers it. All this is at 0 K, for perfectly ordered crystals, without zero-point energy, spin–orbit coupling or a Hubbard U. VASP gives the energies, forces and stresses, and our own optimiser moves the atoms and the cell, with the stress corrected for the finite cutoff.", "caveats": ["This functional's exchange is a GGA's, which makes a magnetic insulator's gap far too narrow, or closes it. In our test rev-vdW-DF2 gave NiCl₂ 1.0 eV, where HSE06 gave 4.2."]}, "notes": ["This functional's exchange is a GGA's, which makes a magnetic insulator's gap far too narrow, or closes it. In our test rev-vdW-DF2 gave NiCl₂ 1.0 eV, where HSE06 gave 4.2."], "values": {"volume_Å3_per_atom": 8.91, "density_g_per_cm3": 7.96, "formation_energy_eV_per_atom": 0.004, "band_gap_eV": 0.0, "magnetic_order": "ferromagnetic", "net_spin_moment_μB_per_formula_unit": 11.59, "largest_atomic_spin_moment_μB": 1.81}, "structure": {"cell": {"a": 4.49, "b": 6.81, "c": 11.651}, "sites": [["Fe", "4c", 0.0797, 0.25, 0.1276], ["Fe", "4c", 0.2736, 0.25, 0.9119], ["Fe", "4c", 0.2927, 0.25, 0.6988], ["Fe", "8d", 0.0615, 0.0638, 0.3082], ["Fe", "8d", 0.249, 0.5662, 0.0154], ["C", "4c", 0.4691, 0.25, 0.062], ["C", "8d", 0.0411, 0.0266, 0.8531]], "relaxed_in": "rev-vdW-DF2", "starting_structure": "a calculated one from the Materials Project", "before_relaxation": {"space_group": "Pnma", "cell": {"a": 4.517, "b": 6.857, "c": 11.762}, "sites": [["Fe", "4c", 0.077, 0.25, 0.1279], ["Fe", "4c", 0.2754, 0.25, 0.9123], ["Fe", "4c", 0.3022, 0.25, 0.6994], ["Fe", "8d", 0.058, 0.0637, 0.309], ["Fe", "8d", 0.2476, 0.5663, 0.0162], ["C", "4c", 0.4674, 0.25, 0.0613], ["C", "8d", 0.0436, 0.0261, 0.8521]]}}, "notes_on_the_results": {"notes": ["Relaxed Fe₇C₃: space group Pnma, 40 atoms in the primitive cell, 8.91 Å³ per atom, 7.96 g/cm³", "Neighbours: Fe1 has 3 C (1 at 1.91 and 2 at 1.97 Å) and 11 Fe at 2.46 to 2.75 Å. Fe2 has 3 C (1 at 1.96 and 2 at 1.97 Å) and 12 Fe at 2.47 to 2.79 Å. Fe3 has 4 C (2 at 1.98 and 2 at 2.61 Å, the nearest two 100° apart) and 11 Fe at 2.48 to 2.67 Å. Fe4 has 3 C (1 at 1.96, 1 at 2.02 and 1 at 2.03 Å) and 11 Fe at 2.46 to 2.75 Å. Fe5 has 4 C at 2.00 to 2.43 Å and 11 Fe at 2.44 to 2.79 Å. C1 has 8 Fe (6 at 1.91 to 2.02 and 2 at 2.43 Å). C2 has 8 Fe (7 at 1.96 to 2.20 and 1 at 2.61 Å).", "Formation energy: 0.004 eV per atom, from ferromagnetic bcc Fe (space group Im-3m) and graphite (space group P6_3/mmc).", "Magnetism: ferromagnetic, with a net moment of 11.59 μB per formula unit (μ₀M = 1.517 T). The moments within atomic spheres, whose radii are about 0.4 of each atom's shortest bond and so grow with it, are Fe1 1.38, Fe2 1.55, Fe3 1.62, Fe4 1.59, Fe5 1.81, C1 −0.10, C2 −0.11 μB.", "This is the lowest state found from 34 collinear starts (one more did not converge). On the structure relaxed from parallel spins, rougher runs with fewer k-points give the states these energies in meV per Fe, by the share of pairs that are opposed: parallel, 0; none of Fe5–Fe5 at 2.44 Å, all of Fe1–Fe4 at 2.46 Å, none of Fe2–Fe5 at 2.47 Å and none of Fe1–Fe5 at 2.55 Å, +38; all of Fe5–Fe5 at 2.44 Å, none of Fe1–Fe4 at 2.46 Å, all of Fe2–Fe5 at 2.47 Å and all of Fe1–Fe5 at 2.55 Å, +49. With each relaxed and with the full k-points, the best other state lies 34 meV per Fe higher. The list leaves out further states, from +62 up.", "Band gap (rev-vdW-DF2): none, so it is a metal. The density of states at the Fermi level, averaged over about 0.1 eV, is 0.78 per eV per atom. Its spin polarisation is 40%, in favour of the minority spin."]}, "run_times": {"this_calculation": ["The learned potential PET-OMat, first guess at the structure, which DFT may not use (40 atoms): 9 s on 4 vCPUs (AMD EPYC).", "VASP, rev-vdW-DF2 single point, 38 runs: from 7.1 min (40 atoms, 12 k-points, spin-polarised, light settings) to 5.5 h (80 atoms, 40 k-points, spin-polarised, light settings) on 32 vCPUs, summing to 63 h.", "The learned potential PET-OMat, finite-difference Hessian to precondition DFT's relaxation, 3 runs (40 atoms): 10 to 12 s each on 4 vCPUs, summing to 33 s.", "VASP, rev-vdW-DF2 relaxation, 3 runs (40 atoms, 60 k-points, spin-polarised, 5 steps): 2.0 to 3.1 h each on 32 vCPUs, summing to 7.3 h.", "VASP, rev-vdW-DF2 single point, unfinished (80 atoms, 40 k-points, spin-polarised, light settings): 10 h on 32 vCPUs (Intel Xeon).", "VASP, rev-vdW-DF2 single point with band energies (40 atoms, 140 k-points, bands at 90 k-points, spin-polarised): 2.4 h on 32 vCPUs (Intel Xeon).", "Together these used 2635 vCPU-hours."]}}